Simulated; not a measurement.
{"material": "amorphous Hf₆₇Sc₃₃ oxide", "nominal_atomic_percent": {"Hf": 23.63, "O": 64.73, "Sc": 11.64}, "how_its_cells_were_made": "The learned potential PET-MAD-S 1.6 cooled 6 melts of about 102 atoms (starting temperature 4200 to 4500 K) at 94 to 280 K/ps, with its pressure corrected to DFT's, to 45% of their starting temperature, and then to 300 K in a few ps. VASP, in r²SCAN+rVV10 without spin, then relaxed each glass's atoms and volume at 0 K. Springs kept the hot anions from pairing. So fast a quench leaves more disorder than a real glass has, and the composition may really crystallise or unmix.", "cell": "Number 2 of 6. One cell's values scatter about the glass's.", "atoms_in_the_cell": {"Hf": 24, "O": 66, "Sc": 12}, "structure": {"method": "A learned potential's quench, last relaxed in r²SCAN+rVV10 by our DFT code.", "cubic_cell_side_angstrom": 10.75, "positions_angstrom": {"Hf": [[7.33, 0.81, 9.49], [0.81, 6.9, 0.3], [10.13, 4.15, 1.71], [3.91, 0.09, 7.39], [7.58, 6.68, 1.61], [5.85, 6.39, 7.8], [7.94, 4.99, 4.75], [3.63, 5.95, 9.81], [10.2, 7.15, 3.21], [5.69, 7.72, 3.92], [5.56, 8.82, 0.13], [1.29, 10.44, 5.22], [3.25, 7.21, 5.76], [1.75, 8.2, 8.26], [6.83, 4.01, 10.37], [6.86, 9.7, 6.86], [8.61, 9.73, 4.2], [8.74, 4.63, 7.76], [2.07, 4.79, 4.1], [7.51, 1.6, 2.84], [2.65, 8.96, 2.08], [10.44, 0.81, 1.78], [8.7, 7.78, 9.21], [1.85, 0.52, 9.95]], "O": [[2.88, 9.2, 6.4], [2.77, 1.04, 5.72], [7.02, 5.13, 6.58], [3.17, 1.74, 0.05], [5.34, 0.12, 5.85], [0.11, 0.91, 9.06], [8.45, 9.79, 8.89], [3.46, 4.69, 2.71], [5.82, 2.17, 10.0], [10.58, 8.9, 4.41], [3.66, 6.95, 7.85], [5.31, 4.73, 8.98], [5.77, 0.52, 2.92], [3.59, 4.24, 0.03], [1.34, 3.65, 5.74], [2.87, 7.37, 0.49], [9.39, 2.49, 2.72], [8.8, 1.21, 0.05], [0.5, 9.39, 7.12], [5.85, 7.95, 1.91], [9.17, 6.62, 5.03], [9.02, 5.3, 2.95], [5.27, 7.26, 5.92], [4.68, 2.75, 4.83], [7.55, 7.98, 0.06], [3.39, 5.2, 5.58], [3.79, 2.15, 2.47], [10.71, 1.0, 6.06], [7.88, 0.84, 4.72], [1.65, 6.26, 9.24], [5.54, 10.11, 8.43], [0.05, 8.2, 9.59], [8.37, 8.06, 2.97], [6.36, 2.76, 1.59], [0.41, 0.77, 3.63], [7.61, 0.83, 7.35], [1.25, 10.44, 1.02], [10.54, 3.99, 8.44], [8.84, 3.97, 0.27], [1.33, 6.93, 6.66], [7.04, 3.23, 4.14], [6.45, 5.91, 3.61], [2.77, 9.73, 9.05], [7.66, 5.7, 9.18], [2.65, 10.18, 3.64], [0.9, 3.49, 3.14], [2.75, 1.45, 8.33], [9.65, 6.6, 1.01], [7.18, 7.88, 7.77], [8.84, 9.4, 6.27], [4.91, 2.16, 7.37], [8.74, 10.69, 2.4], [0.48, 2.42, 0.68], [5.22, 7.25, 9.7], [3.69, 7.8, 3.76], [0.84, 8.05, 1.99], [4.02, 9.9, 0.97], [6.43, 10.59, 0.23], [6.33, 5.3, 1.01], [2.9, 4.15, 8.08], [1.06, 5.03, 1.01], [9.64, 6.52, 7.77], [6.81, 9.06, 4.83], [1.12, 6.44, 4.11], [9.22, 3.81, 5.83], [8.05, 2.97, 8.79]], "Sc": [[2.46, 3.31, 1.37], [5.22, 3.79, 3.03], [9.93, 2.59, 9.8], [3.31, 3.02, 6.36], [9.8, 0.04, 7.54], [10.18, 7.74, 6.24], [6.4, 1.95, 5.92], [4.04, 2.89, 9.21], [4.96, 1.15, 1.05], [1.24, 4.98, 7.53], [4.12, 0.88, 4.04], [10.57, 2.53, 4.77]]}}, "density": {"method": "The volume that VASP's r²SCAN+rVV10 gave after the learned potential's quench.", "known_error": "It was 4% from the measured density (root mean square) in 45 oxide glasses and dense films.", "g_per_cm3": 7.86}, "thermal_conductivity": {"method": "Calculated by the harmonic theory of Allen and Feldman, in r²SCAN+rVV10 without spin, by our plane-wave PAW DFT code. That relaxed the cell's atoms again at its volume, to 0.003 eV/Å, and found its force constants by perturbation theory, at 500 eV and Γ. They were interpolated to 4×4×4 wavevectors, with the long-ranged forces of the Born charges. A mode's diffusivity sums its couplings to the others by the heat flux, and we gave that sum's delta function a Gaussian's standard deviation of 1.1 meV, which is four spacings of the lower half of the modes. The modes have Bose–Einstein statistics, and the structure is frozen at every temperature. Anharmonicity, the long free paths of sound waves, any electrons' heat and a film's interfaces are left out.", "known_error": "It usually reads low, and it failed its check on films. For about 55 bulk oxide glasses at room temperature, it gave a median 0.8 of the measured value, and 0.65 to 1.1 for eight in ten. About a quarter of those were measured as diffusivities, which we multiplied by our own heat capacities. For 19 oxide and nitride films the median was 0.8 too, but that range was 0.5 to 1.6, and it predicted the changes between one laboratory's films no better than assuming none. In–Zn and In–Ga–Zn oxides read 0.45 to 0.75, and no oxide of Hf or Zr could be checked. Other temperatures are nearly unchecked, and the cold values can be much lower still, as Si₃N₄'s was at 100 K.", "cautions": ["Some of these results are doubtful; see the notes after them."], "at_300_k_w_per_m_k": 0.885, "along_x_y_and_z_at_300_k_w_per_m_k": [0.873, 0.837, 0.945], "by_temperature_w_per_m_k": {"100 K": 0.402, "150 K": 0.582, "200 K": 0.719, "250 K": 0.816, "300 K": 0.885, "400 K": 0.97, "500 K": 1.02, "600 K": 1.04}, "notes_on_the_results": {"cautions": ["In this cell, some interpolated modes away from Γ are imaginary, and are left out."]}}, "dielectric_response": {"method": "Perturbation theory in r²SCAN+rVV10 by our DFT code, on a shifted 2×2×2 mesh, with the ions' part from the harmonic modes at Γ. One soft mode can dominate that part in a cell.", "known_error": "These weren't themselves checked against measurements. In 356 oxide cells both constants were a median 2% above those of a method in VASP, whose static constant erred by about 25% against measured oxides. That one was 1.6 to 1.8 times too high for five of nine films with much La or Zr, and only 0.4 to 0.6 of the four highest measured constants, those of Nb₂O₅, SrTa₂O₆, LaLuO₃ and a bismuth borate.", "electronic_dielectric_constant": 4.4, "static_dielectric_constant": 22.8, "mean_born_charges_e": {"Hf": 4.98, "O": -2.51, "Sc": 3.82}}, "notes_on_the_results": {"remarks": ["2 of the 6 melts showed Bragg peaks at first, and ended amorphous only when cooled again, faster."]}, "run_times": ["r²SCAN+rVV10 relaxation, perturbation theory with a field and Allen–Feldman sums in our DFT code (102 atoms): 1,384 s on 16 vCPUs (AMD EPYC)."]}